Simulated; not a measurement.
{"formula": "PuTcB2", "space_group": "Pnma", "property": "plasma frequency and Fermi velocity", "method": {"name": "r²SCAN", "program": "The DFT code and BoltzTraP2 26.3.1", "known_error": "In our tests on 28 metals, its plasma frequencies missed the measured ones by 13% in the median and were mostly too high, most of all in the magnets Fe and FeSn, at 1.7 and 2.6 times the measured."}, "notes": ["BoltzTraP2 interpolated the bands from 279 irreducible k-points. The sums over the Fermi surface are at 300 K, without spin–orbit coupling. The plasma frequency is Drude's, unscreened. All electrons are taken to have one mean free path λ, which isn't calculated. Correlations that make electrons heavier are left out.", "In reality an actinide's 5f bands are much changed by spin–orbit coupling and by correlation, which are left out, so these figures are only a rough guide wherever those bands reach the Fermi level.", "These are the figures of the magnetic order that is given, and can change much with that order.", "The remaining notes are on the crystal's structure and ground state.", "A partly filled 5f shell has several states in r²SCAN, and a calculation can end in one that is up to 0.1 eV per atom above the lowest, with another gap and another ranking of the magnetic orders. In our tests, r²SCAN's volumes for metals with moments on plutonium ran from 6% too small to 10% too large.", "The ground state's moments on plutonium are the spins alone, without the orbital moments that spin–orbit coupling brings. The real moments on plutonium, and their order, may be quite different, and in many such metals they vanish.", "DFT can miss strong correlation in the 5f bands of plutonium, so the real states at the Fermi level may be quite different.", "r²SCAN can give a metal moments that are too large, or that the real one lacks, and can choose the wrong order."], "structure": {"cell": {"a": 5.835, "b": 5.379, "c": 6.447}, "sites": [["Pu", "4c", 0.0033, 0.25, 0.1572], ["Tc", "4c", 0.1916, 0.25, 0.6835], ["B", "8d", 0.1268, 0.5836, 0.4629]], "relaxed_in": "r²SCAN", "starting_structure": "a calculated one from the Materials Project"}, "values": {"plasma_frequency_eV": 1.62, "rms_fermi_velocity_1e5_m_per_s": 1.81, "resistivity_times_mean_free_path_1e-16_ohm_m2": 36.3, "lowest_plasma_frequency_eV": 1.1, "highest_plasma_frequency_eV": 1.83, "resistivity_times_mean_free_path_along_best_axis_1e-16_ohm_m2": 29.3, "resistivity_times_mean_free_path_along_worst_axis_1e-16_ohm_m2": 65.9}, "ground_state": {"method": "r²SCAN", "program": "dft", "energy_above_hull_meV_per_atom": 0, "magnetic_order": "antiferromagnetic"}, "notes_on_the_results": {"notes": ["The plasma frequency is 1.83 eV along b, 1.82 along c and 1.10 along a, with a root mean square of 1.62. On their own k-mesh, these sums have 0.39 states per eV and atom at the Fermi level.", "The resistivity times λ is 29.3 × 10⁻¹⁶ Ω m² along b, 30.1 along c and 65.9 along a, with a harmonic mean of 36.3.", "The remaining notes are on the crystal's structure and ground state.", "Against the structure on which the magnetic orders were first compared, the lowest one's relaxation shifts atoms by up to 0.06 Å."]}, "run_times": {"this_property": ["r²SCAN single point with band energies, 3 runs (16 atoms, 420 k-points, spin-polarised): from 3.7 min (bands at 279 k-points) to 5.2 min (bands at 320 k-points) on 16 vCPUs (AMD EPYC), summing to 13 min.", "BoltzTraP2, band interpolation and Boltzmann transport, 2 runs (16 atoms, 16 bands): 6 s (109 irreducible k-points) and 6 s (279 irreducible k-points) on 4 vCPUs (AMD EPYC).", "Together these used 3.4 vCPU-hours."]}}